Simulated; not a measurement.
{"formula": "BaAg2AlS4", "space_group": "I222", "property": "orbital make-up of the electronic states", "method": {"name": "r²SCAN, with Löwdin's projections of the states", "program": "our DFT code", "known_error": "In our tests on 61 crystals, our DFT code and VASP agreed within 0.05 eV on a centre and 1 point on a share nine times in ten, but another choice of orbitals often changes a share by 10 to 60% of itself, and typically moves a centre by 0.1 eV, or by 0.3 for an early metal's d and 0.7 for a metal's p."}, "notes": ["Our DFT code projects the states on free atoms' orbitals, made orthogonal by Löwdin's method, and our own script averages over energy, so counts and shares are approximate.", "A shell's centre is the mean energy of the middle 80% of its filled states, over all its element's atoms, and its marks are the means around their 10% and 90% points. Its count includes its share of the bonds, so a formally empty shell has one too.", "Energies are from the Fermi level, and states are counted down to −12 eV, or −17 for Ba 5p, Al 3p and S 3p. A shell may have gaps between its marks, so its centre is a mean and needn't be a level. Weight in a distant band can pull a mark far out, and the centre too.", "Densities of states are of both spins, and are converged to about 5%, except beside narrow peaks and in dips. Those at the Fermi level are averaged over about 0.1 eV, so beside a steep edge they take in its tail.", "The rest of the states lies in shells that aren't named, such as most elements' outer s, or in no orbital, as between the atoms. Most metals' empty p shells aren't projected on, so their neighbours' counts and shares take in part of that weight.", "The empty d shell of Ba is projected on for the shares, and not for the counts.", "The d shell of Ba is wide enough to take in part of the neighbours' states, so its weight at the Fermi level can be too high.", "These states are calculated without spin–orbit coupling, which would split Ba 5p."], "values": {"filled_shells": {"Ag 4d": {"electrons_per_atom": 9.7, "centre_eV": -3.71, "lower_mark_eV": -4.8, "upper_mark_eV": -2.0}, "Ba 5p": {"electrons_per_atom": 6.0, "centre_eV": -12.09, "lower_mark_eV": -13.1, "upper_mark_eV": -11.4}, "Al 3p": {"electrons_per_atom": 1.7, "centre_eV": null, "lower_mark_eV": null, "upper_mark_eV": -2.0}, "S 3p": {"electrons_per_atom": 5.0, "centre_eV": -2.51, "lower_mark_eV": -5.0, "upper_mark_eV": -0.8}}, "states_at_the_fermi_level_per_eV_per_atom": 0.42, "mean_states_per_eV_per_atom_in_ranges_from_the_fermi_level": {"−1.5 to 0 eV": 0.62, "−0.3 to 0 eV": 0.37, "0 to 0.3 eV": 0.27, "0 to 1.5 eV": 0.084}, "shares_at_the_fermi_level_percent": {"S 3p": 67, "Ag 4d": 23, "Ba 5d": 2, "Al 3p": 1, "the rest": 7}, "states_at_the_fermi_level_per_eV_per_atom_of_its_element": {"Ag 4d": 0.39, "Ba 5d": 0.054, "Al 3p": 0.039, "S 3p": 0.56}}, "structure": {"cell": {"a": 6.718, "b": 6.906, "c": 7.905}, "sites": [["Ag", "4i", 0, 0, 0.298], ["Ba", "2b", 0.5, 0, 0], ["Al", "2d", 0, 0.5, 0], ["S", "8k", 0.1939, 0.3073, 0.1611]], "relaxed_in": "r²SCAN", "starting_structure": "a calculated one from the Alexandria database"}, "ground_state": {"method": "r²SCAN", "program": "our DFT code", "energy_above_hull_meV_per_atom": 15, "magnetic_order": "none"}, "notes_on_the_results": {"notes": ["Part of Al 3p lies far down, among the s bands, which pull its lower mark down to −12.9 eV, and can pull its centre too, which comes out at −6.90 eV, so neither is given as a value.", "Within 1.5 eV of the Fermi level the density of states, per eV and atom and averaged over about 0.1 eV, is highest (0.98) at −1.25 eV. Within 1.5 eV of the Fermi level it is lowest (0.000) at the upper end of that range."]}, "run_times": {"this_property": ["Our DFT code, r²SCAN single point with density of states, 2 runs (8 atoms, 8×8×8 k-mesh, 14×14×14 k-mesh for the density of states): 38 to 44 s each on 16 vCPUs (AMD EPYC).", "Of these, the runs added for the analysis of the shells (methods run: r²SCAN) used 10 vCPU-minutes.", "Of these, the runs added for the analysis of the Fermi level (methods run: r²SCAN) used 12 vCPU-minutes.", "A calculation may also rest on runs that weren't added for it."]}}